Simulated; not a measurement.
{"formula": "BaSrRhAs", "space_group": "Amm2", "property": "electric field gradients and quadrupole couplings", "method": {"name": "r²SCAN+rVV10", "program": "dft", "known_error": "In our tests on 74 crystals, 83 quadrupole couplings of various elements lay typically 10% from the measured ones, and within 25% four times in five, though small ones can be far off."}, "notes": ["The gradients are for atoms at rest. Vzz is the tensor's principal value of largest size. A coupling is the size of eQVzz/h, for the isotope's tabulated quadrupole moment Q (Stone, IAEA, INDC(NDS)-0833, 2021)."], "caution": "Some of these results are doubtful; see the notes after them.", "values": {"sites": {"Ba": {"Vzz_1e21_V_per_m2": 7.48, "asymmetry": 0.06, "isotope": "137Ba", "quadrupole_coupling_size_MHz": 42.7, "highest_NQR_line_MHz": 21.4}, "Sr": {"Vzz_1e21_V_per_m2": 5.11, "asymmetry": 0.53, "isotope": "87Sr", "quadrupole_coupling_size_MHz": 37.7, "highest_NQR_line_MHz": 6.14}, "Rh": {"Vzz_1e21_V_per_m2": -20.0, "asymmetry": 0.08}, "As": {"Vzz_1e21_V_per_m2": -6.07, "asymmetry": 0.22, "Vzz_axis": "along b", "isotope": "75As", "quadrupole_coupling_size_MHz": 45.6, "highest_NQR_line_MHz": 23.0}}}, "structure": {"cell": {"a": 4.679, "b": 4.755, "c": 10.003}, "sites": [["Ba", "2a", 0, 0, 0], ["Sr", "2b", 0.5, 0, 0.2972], ["Rh", "2a", 0, 0, 0.7058], ["As", "2b", 0.5, 0, 0.6109]], "relaxed_in": "r²SCAN+rVV10", "starting_structure": "a calculated one from the Alexandria database"}, "ground_state": {"method": "r²SCAN+rVV10", "program": "dft", "energy_above_hull_meV_per_atom": 97, "magnetic_order": "none"}, "notes_on_the_results": {"notes": ["By Löwdin's projections, As's p orbital along the axis of Vzz holds 1.35 electrons, and the two across it 1.26 each on average. These counts move charge from anions to cations, so they compare only between sites with like neighbours, and to about 0.03 electron. In our tests an imbalance of under 0.2 electron followed the gradient poorly.", "At Ba, Sr and Rh, a coarser mesh of k-points may change the gradient by up to a quarter, or by 0.04 × 10²¹ V/m² where it is small.", "The remaining notes are on the crystal's structure and ground state.", "The ground state's bands, in r²SCAN+rVV10, touch or overlap only slightly, and that functional can close a real gap."]}, "run_times": {"this_property": ["r²SCAN+rVV10 single point with electric field gradients, 2 runs (4 atoms): 18 s (3,456 k-points) and 32 s (8,704 k-points) on 16 vCPUs (AMD EPYC).", "r²SCAN+rVV10 single point (4 atoms, 1,890 k-points): 18 s on 16 vCPUs (AMD EPYC).", "Together these used 18 vCPU-minutes."]}}